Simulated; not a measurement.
{"formula": "MgAg2Zn", "space_group": "I-4m2", "property": "Bader charges", "method": {"name": "r²SCAN, with Bader's analysis of the density", "program": "our DFT code", "known_error": "In our tests on over 100 crystals, our DFT code's and VASP's mean charges of an element differed by 0.01 e in the median, and by about 0.3 e at most, in perchlorates, where our DFT code's match a calculation with all the electrons."}, "notes": ["Sites are numbered by element in the order of the structure's list, and are given only where an element's atoms differ by 0.05 e or more.", "A Bader charge is not an oxidation state: in a salt it's usually smaller, and in an alloy it also counts how the atoms share the space.", "Our own script averages the atoms' charges, and gives any maximum of the density on a bond between two like atoms of a non-metal or metalloid to those atoms.", "Electrons between the atoms, as in an electride, count as an atom's unless the density has a maximum there."], "caution": "The crystal's structure or ground state is in some doubt; see the notes after the results.", "structure": {"cell": {"a": 3.942, "c": 8.56}, "sites": [["Mg", "2a", 0, 0, 0], ["Ag", "2b", 0, 0, 0.5], ["Ag", "2c", 0, 0.5, 0.25], ["Zn", "2d", 0, 0.5, 0.75]], "relaxed_in": "r²SCAN", "starting_structure": "a calculated one from the Alexandria database"}, "values": {"mean_charges_e": {"Mg": 1.57, "Ag": -0.73, "Zn": -0.11}, "charges_of_unlike_sites_e": {"Ag1": -0.79, "Ag2": -0.66}, "mean_basin_volumes_Å3": {"Mg": 6.0, "Ag": 21.9, "Zn": 16.9}}, "ground_state": {"method": "r²SCAN", "program": "our DFT code", "energy_above_hull_meV_per_atom": 15, "magnetic_order": "none"}, "notes_on_the_results": {"notes": ["The remaining notes are on the crystal's structure and ground state.", "Another structure of this formula, a measured one (COD 1509668) in space group Fm-3m, lies 11 meV per atom below the crystal."]}, "run_times": {"this_property": ["Our DFT code, r²SCAN single point with Bader charges (4 atoms, 3,200 k-points): 26 s on 4 vCPUs (AMD EPYC)."]}}